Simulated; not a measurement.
{"formula": "Sr6Ga3O", "space_group": "Cmc2_1", "property": "magnetic ground state among collinear orders", "method": {"name": "r²SCAN", "program": "dft", "known_error": "On metals with no moment on V to Ni or in an f shell in our tests, it told rightly whether a magnet has a net moment or is an antiferromagnet in 4 of 7, gave moments to 7 of 18 that have no magnetic order, and made weak magnets' moments several times too large. Its competing phases and elements may have used any of our builds. Put on one zero, their energies agreed within 0.13 meV per atom in nine of ten, but about one magnetic run in fifty ended in another state."}, "notes": ["The moments are spins alone, and a site's is that within a sphere whose radius is about 0.4 of its atom's shortest bond.", "A label such as Sr4 counts that element's sites, in the structure's order.", "r²SCAN can give a metal moments that are too large, or that the real one lacks, and can choose the wrong order."], "caution": "Some of these results are doubtful; see the notes after them.", "values": {"magnetic_order": "antiferromagnetic", "kind_of_order_is_decided_in_this_method": true, "net_moment_μB_per_formula_unit": 0.0, "site_moments_μB": {"Sr4": [0.03, -0.03], "Ga1": [0.39, -0.39], "Ga2": [0.09, -0.09, 0.02, -0.02]}, "list_of_orders": [{"order": "the ground state's order (spins opposed in none of the Ga1–Ga1 pairs at 4.83 Å, none at 7.40 Å and half at 8.55 Å)", "energy_meV_per_magnetic_atom": -17.7}, {"order": "parallel spins", "energy_meV_per_magnetic_atom": 0}, {"order": "spins opposed in none of the Ga1–Ga1 pairs at 4.83 Å, none at 7.40 Å and all at 8.55 Å", "energy_meV_per_magnetic_atom": 18.0}, {"order": "spins opposed in all of the Ga1–Ga1 pairs at 7.40 Å (0.3 μB on only half of the Ga)", "energy_meV_per_magnetic_atom": 20}, {"order": "spins opposed in all of the Ga1–Ga1 pairs at 4.83 Å, none at 7.40 Å and half at 8.55 Å (0.2 μB on Ga)", "energy_meV_per_magnetic_atom": 33}]}, "structure": {"cell": {"a": 11.355, "b": 16.598, "c": 7.414}, "sites": [["Sr", "4a", 0, 0.0802, 0], ["Sr", "4a", 0, 0.2636, 0.2878], ["Sr", "8b", 0.1562, 0.2732, 0.8052], ["Sr", "8b", 0.1875, 0.4829, 0.2737], ["Ga", "4a", 0, 0.4081, 0.5649], ["Ga", "8b", 0.1125, 0.1085, 0.5048], ["O", "4a", 0, 0.2254, 0.9841]], "relaxed_in": "r²SCAN", "starting_structure": "a calculated one from the Alexandria database"}, "ground_state": {"method": "r²SCAN", "program": "dft", "energy_above_hull_meV_per_atom": 112}, "notes_on_the_results": {"notes": ["By their coarse meshes of k-points, the list's energies can be several meV off.", "Spins are parallel out to 7.41 Å, and opposed in half of the Ga1–Ga1 pairs at 8.57 Å and in half at 10.06 Å. The spins form (110) layers 1.7 to 7.6 Å apart, two up and two down.", "This is the lowest state found from eight collinear starts. The list's distances and energies, per magnetic atom, are from rougher runs with fewer k-points, on the structure relaxed from parallel spins. With the two compared states relaxed and with the full k-points, this state lies 22 meV per magnetic atom below parallel spins. The list leaves out the state without moments, which lies at +51. The atoms that count as magnetic here are 1/3 of the Ga.", "In its magnetic order, a distortion shifts atoms by up to 0.01 Å, which is averaged out in the structure that is given."]}}